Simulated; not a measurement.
{"formula": "LaCu2Zn3", "space_group": "P6/mmm", "property": "electric field gradients and quadrupole couplings", "method": {"name": "r²SCAN", "program": "dft", "known_error": "In our tests on 74 crystals, 83 quadrupole couplings of various elements lay typically 10% from the measured ones, and within 25% four times in five, though small ones can be far off."}, "notes": ["The gradients are for atoms at rest. Vzz is the tensor's principal value of largest size. A coupling is the size of eQVzz/h, for the isotope's tabulated quadrupole moment Q (Stone, IAEA, INDC(NDS)-0833, 2021)."], "caution": "Some of these results are doubtful; see the notes after them.", "structure": {"cell": {"a": 5.257, "c": 4.216}, "sites": [["La", "1a", 0, 0, 0], ["Cu", "2c", "1/3", "2/3", 0], ["Zn", "3g", 0.5, 0, 0.5]], "relaxed_in": "r²SCAN", "starting_structure": "a calculated one from the Open Quantum Materials Database"}, "values": {"sites": {"La": {"Vzz_1e21_V_per_m2": 3.4, "asymmetry": 0.0, "isotope": "139La", "quadrupole_coupling_size_MHz": 16.9, "highest_NQR_line_MHz": 3.63}, "Cu": {"Vzz_1e21_V_per_m2": -3.01, "asymmetry": 0.0, "Vzz_axis": "along c", "isotope": "63Cu", "quadrupole_coupling_size_MHz": 16.0, "highest_NQR_line_MHz": 8.01}, "Zn": {"Vzz_1e21_V_per_m2": -3.35, "asymmetry": 0.38, "isotope": "67Zn", "quadrupole_coupling_size_MHz": 9.87, "highest_NQR_line_MHz": 2.88}}}, "ground_state": {"method": "r²SCAN", "program": "dft", "energy_above_hull_meV_per_atom": 0, "magnetic_order": "none"}, "notes_on_the_results": {"notes": ["By Löwdin's projections, Cu's d orbitals hold 9.77 electrons, and dxy + dx²−y² − (dxz + dyz)/2 − dz² is 0.00, with z along the axis of Vzz. These counts move charge from anions to cations, so they compare only between sites with like neighbours, and to about 0.03 electron. A positive imbalance makes Vzz more positive, but uneven p orbitals, which aren't counted, often outweigh it.", "At La and Zn, a coarser mesh of k-points may change the gradient by up to a quarter, or by 0.04 × 10²¹ V/m² where it is small."]}, "run_times": {"this_property": ["r²SCAN single point with electric field gradients, 2 runs (6 atoms): 21 s (2,160 k-points) and 35 s (4,864 k-points) on 4 vCPUs (AMD EPYC).", "r²SCAN single point (6 atoms, 1,200 k-points): 19 s on 4 vCPUs (AMD EPYC).", "Together these used 5.0 vCPU-minutes."]}}